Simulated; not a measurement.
{"formula": "YBiCr2O6", "space_group": "R3", "property": "refractive index and optical absorption", "method": {"name": "r²SCAN+U by independent particles, moved to HSE06's gap, without excitons, local fields, phonons or spin–orbit coupling", "program": "dft", "known_error": "We have no test on magnets, and in our tests on 54 other crystals with direct gaps over 1.2 eV, it missed the refractive index measured below the gap by 3% on average."}, "notes": ["In a magnet one shift for all transitions is crude, and those within an ion's own shell, which colour many such crystals, are missing. If p, d or f levels of Bi form a band edge, spin–orbit coupling mixes them, which can brighten a weak or forbidden transition, though not one that parity forbids, and can shrink the spread between polarisations.", "Spin–orbit coupling, which is left out, narrows the band gap by an estimated 0.32 eV, and may move the onsets by as much. A solar cell's efficiency could be far from this one.", "The onsets share the error of HSE06's gap. In our tests on 44 magnetic insulators of 3d metals, HSE06 missed the measured gap, mostly an edge of absorption, by 0.7 eV on average, and was usually too wide.", "Coordinates of k are in the reciprocal axes of the conventional cell.", "The remaining notes are on the crystal's structure and ground state.", "In our tests on oxides, the gap in r²SCAN with a U missed measured ones by 0.5 eV on average, and was about as often too wide as too narrow.", "With spin–orbit coupling a gap in r²SCAN+U is usually too narrow, so it needn't be nearer the real one than the gap without.", "r²SCAN+U can choose the wrong magnetic order, or give one to a crystal that really has none."], "structure": {"cell": {"a": 5.466, "c": 13.326}, "sites": [["Y", "3a", 0, 0, 0], ["Bi", "3a", 0, 0, 0.5001], ["Cr", "3a", 0, 0, 0.2287], ["Cr", "3a", 0, 0, 0.7293], ["O", "9b", 0.0823, 0.7335, 0.3036], ["O", "9b", 0.098, 0.3455, 0.8051]], "relaxed_in": "r²SCAN+U (U = 1 eV on Cr)", "starting_structure": "a calculated one from the Alexandria database"}, "values": {"refractive_index_at_long_wavelengths": 2.33, "electronic_permittivity": 5.44, "refractive_index_at_589_nm": 2.42, "refractive_index_at_589_nm_by_polarisation": {"across c": 2.43, "along c": 2.38}, "birefringence_at_long_wavelengths": 0.047, "birefringence_at_589_nm": 0.049, "abbe_number": 21, "onset_of_direct_absorption_at_1_per_μm_eV": 3.78, "onset_above_band_gap_eV": 0.3, "onset_of_direct_absorption_at_10_per_μm_eV": 4.16, "direct_absorption_at_589_nm_per_μm": 0, "efficiency_of_an_ideal_solar_cell_0.5_μm_thick_by_direct_absorption_percent": 0.4}, "ground_state": {"method": "r²SCAN+U", "program": "dft", "energy_above_hull_meV_per_atom": 49, "magnetic_order": "ferrimagnetic"}, "notes_on_the_results": {"notes": ["Every transition is moved up by 0.83 eV, which makes the least direct gap 3.64 eV, as in HSE06. The band gap in HSE06 is 3.49 eV, and without a phonon or the flip of a spin nothing is absorbed between the two.", "The transition across r²SCAN+U's least direct gap, at the zone-boundary point k = (0, 0, 1.5), is weak: its Kane energy 2|p|²/m is 0.84 eV, as a mean over polarisations (0.00 across c and 2.5 along c). The first transition at that point whose mean Kane energy is 1 eV or more lies 0.27 eV higher.", "Some polarisation reaches 1 per μm at 3.66 eV, and at 3.90 eV all of them do, a spread of 0.24 eV. By axis, it is first reached at 3.90 eV across c and 3.66 eV along c.", "Up to 11 eV, the mean ε₂, smoothed, has peaks of 2.9 at 4.7 eV and 8.7 at 6.5 eV.", "The remaining notes are on the crystal's structure and ground state.", "Its opposed Cr moments are equal, as in an antiferromagnet, and it counts as ferrimagnetic only because no symmetry relates their sites."]}, "run_times": {"this_property": ["HSE06 single point with band energies (10 atoms, 4×4×4 k-mesh, bands at 1 k-point, spin-polarised): 40 s on 16 vCPUs (AMD EPYC).", "r²SCAN+U single point with independent-particle optics, 2 runs (10 atoms, 7×7×7 k-mesh, spin-polarised): 66 s (1 k-point for the optics, 31 empty bands) and 10 min (43 empty bands) on 4 vCPUs (AMD EPYC).", "Together these used 56 vCPU-minutes."]}}